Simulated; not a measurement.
{"formula": "C17H19MnO2", "space_group": "P-1", "property": "band gap", "method": {"name": "HSE06, without phonons or spin–orbit coupling, but for the values that name the coupling", "program": "dft", "known_error": "In our tests on crystals of molecules or rare-gas atoms, HSE06's gap was 2 to 4.6 eV narrower than our G₀W₀'s and 3.8 narrower than one measured band gap, though 0.3 above one edge of absorption."}, "notes": ["Coordinates of k are in the reciprocal axes of the conventional cell."], "structure": {"cell": {"a": 6.644, "b": 9.38, "c": 12.054, "alpha": 104.13, "beta": 102.88, "gamma": 104.85}, "sites": [["Mn", "2i", 0.1014, 0.1086, 0.2874], ["H", "2i", -0.0122, 0.3098, 0.054], ["H", "2i", 0.0191, 0.614, 0.7354], ["H", "2i", 0.0395, 0.2007, 0.8814], ["H", "2i", 0.027, 0.5105, 0.1102], ["H", "2i", 0.0996, 0.176, 0.665], ["H", "2i", 0.2081, 0.6601, 0.3254], ["H", "2i", 0.2302, 0.4832, 0.6911], ["H", "2i", 0.2654, 0.0307, 0.5018], ["H", "2i", 0.2963, 0.4636, 0.0004], ["H", "2i", 0.314, 0.5731, 0.4279], ["H", "2i", 0.3207, 0.2202, 0.0449], ["H", "2i", 0.3637, 0.9864, 0.1513], ["H", "2i", 0.3581, 0.5103, 0.5815], ["H", "2i", 0.3701, 0.351, 0.8377], ["H", "2i", 0.4009, 0.7095, 0.1681], ["H", "2i", 0.3862, 0.2712, 0.6266], ["H", "2i", 0.417, 0.6408, 0.9089], ["H", "2i", 0.4478, 0.8672, 0.6094], ["H", "2i", 0.4592, 0.7555, 0.7513], ["C", "2i", 0.0062, 0.2121, 0.3946], ["C", "2i", 0.0456, 0.885, 0.3181], ["C", "2i", 0.0783, 0.8721, 0.2042], ["C", "2i", 0.1025, 0.4207, 0.1181], ["C", "2i", 0.1386, 0.413, 0.2473], ["C", "2i", 0.1355, 0.9138, 0.8239], ["C", "2i", 0.2402, 0.2889, 0.2601], ["C", "2i", 0.2385, 0.9948, 0.406], ["C", "2i", 0.289, 0.574, 0.3354], ["C", "2i", 0.2923, 0.9713, 0.2216], ["C", "2i", 0.3218, 0.4599, 0.0925], ["C", "2i", 0.3913, 0.0474, 0.3469], ["C", "2i", 0.3889, 0.5087, 0.6741], ["C", "2i", 0.4243, 0.3349, 0.1082], ["C", "2i", 0.46, 0.3298, 0.2383], ["C", "2i", 0.4725, 0.6195, 0.1805], ["C", "2i", 0.5074, 0.6151, 0.3095], ["O", "2i", 0.0614, 0.7203, 0.5365], ["O", "2i", 0.2907, 0.9274, 0.8982]], "relaxed_in": "r²SCAN+rVV10", "starting_structure": "a measured one from the Crystallography Open Database"}, "values": {"band_gap_eV": 4.09, "gap_type": "direct", "valence_top_at": "zone-boundary point k = (0.5, 0, −0.5)", "conduction_bottom_at": "zone-boundary point k = (0.5, 0, −0.5)", "least_direct_gap_eV": 4.09, "band_gap_with_spin_orbit_eV": 4.09}, "ground_state": {"method": "r²SCAN+rVV10", "program": "dft", "energy_above_hull_meV_per_atom": 194, "band_gap_eV": 2.79, "magnetic_order": "none"}, "notes_on_the_results": {"notes": ["The valence bands are as high at the zone-boundary point k = (0.5, 0, 0), to within 0.01 eV.", "Spin–orbit coupling doesn't change the gap in r²SCAN on this structure, and so is taken not to change HSE06's."]}, "run_times": {"this_property": ["HSE06 single point with band energies (78 atoms, 18 k-points, bands at 7 k-points): 47 s on 32 vCPUs (AMD EPYC).", "r²SCAN single point, 2 runs (78 atoms): 8 s (18 k-points) and 27 s (72 k-points) on 16 vCPUs (AMD EPYC).", "r²SCAN single point with band energies, 2 runs (78 atoms, 18 k-points): 20 s (bands at 38 k-points) and 30 s (bands at 90 k-points) on 16 vCPUs (AMD EPYC).", "r²SCAN+SOC single point with band energies (78 atoms, 18 k-points, with a search for the band edges over many further k-points): 31 s on 16 vCPUs (AMD EPYC).", "Together these used 56 vCPU-minutes.", "Of these, the runs added for a study of the band edges with spin–orbit coupling (methods run: r²SCAN, r²SCAN+SOC) used 31 vCPU-minutes.", "A calculation may also rest on runs that weren't added for it."]}}